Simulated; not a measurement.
{"formula": "Hf2Ni12P7", "space_group": "P-6", "property": "plasma frequency and Fermi velocity", "method": {"name": "r²SCAN", "program": "The DFT code and BoltzTraP2 26.3.1", "known_error": "In our tests on 28 metals, its plasma frequencies missed the measured ones by 13% in the median and were mostly too high, most of all in the magnets Fe and FeSn, at 1.7 and 2.6 times the measured."}, "notes": ["BoltzTraP2 interpolated the bands from 741 irreducible k-points. The sums over the Fermi surface are at 300 K, without spin–orbit coupling. The plasma frequency is Drude's, unscreened. All electrons are taken to have one mean free path λ, which isn't calculated. Correlations that make electrons heavier are left out."], "structure": {"cell": {"a": 8.929, "c": 3.55}, "sites": [["Hf", "1a", 0, 0, 0], ["Hf", "1d", "1/3", "2/3", 0.5], ["Ni", "3j", 0.1018, 0.3966, 0], ["Ni", "3j", 0.3896, 0.2139, 0], ["Ni", "3k", 0.0543, 0.7704, 0.5], ["Ni", "3k", 0.5385, 0.1134, 0.5], ["P", "1e", "2/3", "1/3", 0], ["P", "3j", 0.0798, 0.6272, 0], ["P", "3k", 0.2555, 0.0426, 0.5]], "relaxed_in": "r²SCAN", "starting_structure": "a calculated one from the Materials Cloud three-dimensional crystals database, as copied in the data set Massive Atomic Diversity"}, "values": {"plasma_frequency_eV": 1.6, "rms_fermi_velocity_1e5_m_per_s": 1.87, "resistivity_times_mean_free_path_1e-16_ohm_m2": 39.2, "lowest_plasma_frequency_eV": 1.27, "highest_plasma_frequency_eV": 2.12, "resistivity_times_mean_free_path_along_best_axis_1e-16_ohm_m2": 22.9, "resistivity_times_mean_free_path_along_worst_axis_1e-16_ohm_m2": 60.9}, "ground_state": {"method": "r²SCAN", "program": "dft", "energy_above_hull_meV_per_atom": 0, "magnetic_order": "none"}, "notes_on_the_results": {"notes": ["The plasma frequency is 1.27 eV in the ab plane and 2.12 along c, with a root mean square of 1.60.", "The resistivity times λ is 60.9 × 10⁻¹⁶ Ω m² in the ab plane and 22.9 along c, with a harmonic mean of 39.2."]}, "run_times": {"this_property": ["r²SCAN single point with band energies, 8 runs (21 atoms, 275 k-points): from 19 s (bands at 42 k-points) to 80 s (bands at 371 k-points) on 16 vCPUs (AMD EPYC), summing to 7.9 min.", "BoltzTraP2, band interpolation and Boltzmann transport, 4 runs (21 atoms, 8 bands): from 3 s (280 irreducible k-points) to 6 s (741 irreducible k-points) on 4 vCPUs (AMD EPYC), summing to 17 s.", "Together these used 2.1 vCPU-hours."]}}